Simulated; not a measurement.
{"formula": "MoO3", "space_group": "P2_1/m", "property": "point defect", "of": {"defect": "F on O's site", "site": ["O", "2e", 0.5961, 0.25, 0.1778]}, "method": {"name": "HSE06 supercell at one k-point, with the atoms relaxed from where r²SCAN+rVV10 left them after a search in PBEsol, and corrected for its size, with r²SCAN+rVV10's changes of energy in a larger supercell of 144 atoms", "program": "VASP 6.6.1, with our DFT code for the band gap and the permittivities, and pydefect 0.10.1 for the correction", "known_error": "Twenty donors' levels were 0.13 eV from measured ones on average, but the eight deeper than 0.1 eV were 0.3 off and the worst 1.2; those tests had no larger supercell and no relaxation in the hybrid."}, "notes": ["Only the nearest neighbours are listed, so longer bonds may be left out. An element's sites are numbered in the order in which the structure lists them.", "In such a compound of Mo, HSE06's gap may be too wide as well as too narrow, and the levels' depths err with it.", "The remaining notes are on the crystal's structure and ground state.", "The gap in r²SCAN+rVV10 is typically 20 to 30% too narrow, by our tests."], "caution": "The crystal's structure or ground state is in some doubt; see the notes after the results.", "values": {"host_band_gap_eV": 3.54, "stable_charges": [1, 0, -1], "transition_levels": [{"charges": "+1/0", "above_valence_band_eV": 2.37, "below_conduction_band_eV": 1.18}, {"charges": "0/-1", "above_valence_band_eV": 2.9, "below_conduction_band_eV": 0.64}], "capture_of_a_carrier": {"charge_before": 0, "captures": "hole", "zero_phonon_line_eV": 2.37, "relaxation_energy_eV": 0.61, "mean_phonon_energy_meV": 92, "huang_rhys_factor": 6.7, "classical_barrier_to_nonradiative_capture_eV": 1.26, "emission_peak_if_radiative_eV": 1.76, "emission_width_at_300_K_eV": 0.57}}, "structure": {"cell": {"a": 3.906, "b": 3.677, "c": 7.076, "beta": 103.56}, "sites": [["Mo", "2e", 0.1672, 0.25, 0.2102], ["O", "2e", 0.2275, 0.25, 0.4517], ["O", "2e", 0.5961, 0.25, 0.1778], ["O", "2e", 0.9438, 0.25, 0.8674]], "relaxed_in": "r²SCAN+rVV10", "starting_structure": "a calculated one from the Materials Project"}, "ground_state": {"method": "r²SCAN+rVV10", "program": "our DFT code", "energy_above_hull_meV_per_atom": 24, "magnetic_order": "none"}, "notes_on_the_results": {"notes": ["Charges from +1 to −1 were calculated, in a supercell of 72 atoms whose images lie 9.6 Å apart. There, at one mean-value k-point, away from Γ, VASP relaxed 32 defect structures with PBEsol, and then, with r²SCAN+rVV10, the best at each charge that the defect held. A relaxation stops, often at its first step in the second functional, once it is predicted to gain under 4 meV more in the first or 8 meV in the second, and that gain is counted. One that runs out of steps may have up to 50 meV left. The size correction (after Kumagai and Oba) uses a static permittivity of 6 to 29 by axis. Each of three sites of O had its own search through the charges. The numbers here are for the site O2, on which the defect costs least in r²SCAN+rVV10, to within 0.05 eV, at a charge of 0.", "VASP then relaxed the perfect cell and four of the defect's structures in HSE06, on the same lattice but without dispersion forces. The perfect cell's atoms moved by up to 0.05 Å, which gained 0.55 eV, and the defect's structures were given the same moves beforehand. The valence-band top is the perfect cell's highest level, moved by r²SCAN's step from its k-point to the true top. The gap of 3.54 eV is HSE06's by our DFT code on r²SCAN's structure, plus the 0.26 eV by which relaxing widened it at the cell's k-point.", "With r²SCAN+rVV10, VASP also relaxed the states that are stable or nearly so in a larger supercell, of 144 atoms whose images lie 12.2 Å apart, and corrected them likewise. That changed their energies by −0.05 eV at +1, −0.07 eV at 0 and −0.40 eV at −1. HSE06 wasn't run in that cell, and its energies at those charges are given the same changes.", "As the Fermi level rises through the gap, the defect's charge goes from +1 to 0, then −1. (+1/0) lies 2.37 eV above the valence-band top and 1.18 eV below the conduction-band bottom. (0/−1) lies 2.90 eV above the valence-band top and 0.64 eV below the conduction-band bottom.", "Counting from the valence-band top, the study from r²SCAN+rVV10's energies, in HSE06's gap of 3.28 eV on r²SCAN's structure, has (+1/0) at 2.13 eV; (0/−1) unsettled at 2.84 eV. That study's energy at a charge of 0 isn't plain r²SCAN's, whose self-interaction tends to spread a carrier. The trapped electron's energy is taken from its orbital, as calculated in the same structure without that carrier. Not all of that study's levels are settled.", "At a charge of +1, it has 2 Mo at 1.97 to 2.27 Å, where O had 2 Mo at 1.72 to 2.21 Å. At a charge of 0, with one unpaired electron and 58% of the atoms' spin on one Mo, it has 2 Mo at 2.09 to 2.18 Å, where O had 2 Mo at 1.72 to 2.21 Å. At a charge of −1, it has 2 Mo at 2.15 Å, where O had 2 Mo at 1.72 to 2.21 Å.", "The defect's own relaxation in HSE06 gained 0.02 eV at +1, 0.03 eV at 0 and 0.09 eV at −1. With self-interaction taken out, the study in r²SCAN traps an electron 1.16 eV from the conduction-band bottom, at a charge of 0. Methods can differ by half an eV or more on such a carrier, even on one structure.", "At a charge of 0 the defect can capture a hole from the valence-band top, which frees 2.37 eV. The atoms then move, by 2.1 amu^½ Å in mass-weighted distance, and give 0.61 eV to phonons, so the emission peaks at 1.76 eV. Of that relaxation, 0.13 eV is the correction for the cell's size, mostly for the ions' polarisation beyond it. The motion and its forces are only those within the cell. By the forces that set off that motion, the phonons' mean energy is 92 meV, and so the Huang–Rhys factor is 6.7. That makes the band 0.56 eV wide at half its height in the cold, and 0.57 eV at 300 K. The two states' parabolas cross 1.3 eV up, which is the classical barrier to capture without light. Any error in HSE06's gap passes into these energies. Stiff modes rule the phonons' mean energy, so the Huang–Rhys factor is a lower bound. In our one test, HSE06 put the emission of C in GaN 0.6 eV too low.", "The levels on the other sites are only for information, and are from r²SCAN+rVV10's energies in the first supercell, counted from HSE06's valence-band top. On O1 it costs 0.35 eV more in mid-gap, and has (+1/0) at 2.22 eV. On O3 it costs 0.62 eV more in mid-gap, and has (+1/0) at 2.84 eV.", "The remaining notes are on the crystal's structure and ground state.", "The crystal lies 24 meV per atom above another structure of this formula, in space group P2_1/c."]}, "run_times": {"this_property": ["Our DFT code, r²SCAN single point, 2 runs (8 atoms): 6 s (90 k-points) and 10 s (384 k-points) on 4 vCPUs (AMD EPYC).", "Our DFT code, r²SCAN single point with band energies, 4 runs (8 atoms): from 7 s (90 k-points, bands at 32 k-points) to 10 s (192 k-points, bands at 4 k-points) on 4 vCPUs (AMD EPYC), summing to 33 s.", "Our DFT code, HSE06 single point with band energies (8 atoms, 90 k-points, bands at 7 k-points): 35 s on 16 vCPUs (AMD EPYC).", "Our DFT code, r²SCAN DFPT Γ-point phonons, permittivity and Born charges with their ground state (8 atoms, 90 k-points, further k-points of its own for the field's response): 23 s on 4 vCPUs (Intel Xeon 6975P-C).", "pydefect, finite-size charge corrections, 57 runs: 2 to 5 s each on 4 vCPUs (AMD EPYC), summing to 2.2 min.", "Its runs, timed or not, include those on the perfect crystal, and the semilocal search for the defect's structures."]}}